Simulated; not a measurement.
{"formula": "Mn3Sn", "space_group": "P6_3/mmc", "property": "core-level shift in X-ray photoemission", "of": {"line": "Mn 2p", "reference": "ferromagnetic MnP, in space group 62"}, "method": {"name": "r²SCAN without spin–orbit coupling, with a core electron lifted to the Fermi level on one atom in a supercell of 64 atoms, and the valence electrons relaxed (ΔSCF). Our own script subtracts the reference crystal's result", "program": "VASP 6.6.1", "known_error": "Our only tests on magnets were ten lines of Fe, Co, Ni, NiO, Co₃Sn₂S₂, CuBi₂O₄ and VN (to which r²SCAN gives moments), of which divalent Cu's lay 1.5 eV below the measured one, and the others from 0.7 below to 0.4 above, while in ionic oxides without moments most lines were about 1 eV too high."}, "notes": ["A positive shift is a higher binding energy than the reference's. The initial-state part is from the level's depth in the ground state, and the screening part is positive where the hole is screened less well than in the reference. Satellites, vibrations and surfaces are left out.", "The level's depth is from the crystal's own cell, and the screening part from two runs of the supercell with the same settings, with the hole and without. There the hole's atom is a species of its own, and the others may have softer PAW files.", "The reference was calculated at its measured structure.", "The remaining notes are on the crystal's structure and ground state.", "A real form can lie above another if it is made at high pressure or temperature. DFT can also misrank two forms, as r²SCAN puts rutile above anatase, and hcp Co above bcc.", "r²SCAN can give a metal moments that are too large, or that the real one lacks, and can choose the wrong order.", "r²SCAN's large moments on Mn made several metals' volumes over 5% too large in our tests."], "caution": "Some of these results are doubtful; see the notes after them.", "structure": {"cell": {"a": 5.744, "c": 4.621}, "sites": [["Mn", "6h", 0.8381, 0.6762, 0.25], ["Sn", "2c", "1/3", "2/3", 0.25]], "relaxed_in": "r²SCAN", "starting_structure": "a measured one from the Crystallography Open Database"}, "values": {"binding_energy_from_the_fermi_level_eV": 638.44, "binding_energy_shift_eV": -0.26, "initial_state_part_eV": -0.46, "screening_part_eV": 0.2, "counted_from": "the Fermi level", "reference_counted_from": "the Fermi level"}, "ground_state": {"method": "r²SCAN", "program": "our DFT code", "energy_above_hull_meV_per_atom": 17, "magnetic_order": "antiferromagnetic"}, "notes_on_the_results": {"notes": ["The spins were started in the crystal's antiferromagnetic order. The calculated moment on Mn, if it is real, would split the line into a multiplet. That is left out, since the level is averaged over both spins, so a spectrum's tallest peak may lie elsewhere. The hole changes its atom's valence moment from 3.9 to 2.8 μB. A real line then has satellites, and this is the energy of its best screened part.", "In the reference, the hole changes its atom's moment from 1.9 to 0.3 μB, which is part of the screening there.", "The remaining notes are on the crystal's structure and ground state.", "The crystal lies 17 meV per atom above another structure of this formula, one built by analogy with a form of Ni₃Sn, in space group Pm-3m.", "A non-collinear magnetic order, of which none was calculated, is likely to be lower.", "In its magnetic order, a distortion strains the crystal by up to 0.4% and shifts atoms by up to 0.04 Å, which is averaged out in the structure that is given."]}, "run_times": {"this_property": ["VASP, r²SCAN ground state with its core levels, 2 runs (spin-polarised): 4.5 min (8 atoms, 896 k-points) and 24 min (16 atoms, 336 k-points) on 16 vCPUs.", "VASP, r²SCAN ΔSCF core-level binding energy from a ground state and a core-hole run, 2 runs (spin-polarised): 39 min (32 atoms, 4×4×4 k-mesh) and 46 min (64 atoms, 3×3×3 k-mesh) on 16 vCPUs (Intel Xeon).", "Together these used 30 vCPU-hours.", "Its runs, timed or not, include those on its reference."]}}